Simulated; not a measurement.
{"formula": "Na2PtO3", "space_group": "Fddd", "property": "spin–orbit splittings at the band edges", "method": {"name": "r²SCAN with spin–orbit coupling", "program": "dft", "known_error": "In our tests on 11 semiconductors with no atom heavier than tellurium, r²SCAN's split-off energies were typically 5% under the measured ones (in Carrier and Wei, arXiv:cond-mat/0403409), while its gaps are usually too narrow, and its spin splittings have had only one test against measurement (Sakano et al., arXiv:1205.3005)."}, "notes": ["The bands, and so the gap, were made self-consistent with spin–orbit coupling, with no atom moved.", "The crystal has an inversion, which with time reversal keeps every level twofold, so no band's spins are split.", "Coordinates of k are in the reciprocal axes of the conventional cell.", "The remaining notes are on the crystal's structure and ground state.", "In our tests on compounds of Rh, Ir, Pd, Pt or Au with oxygen or a halogen, the gap in r²SCAN was typically 30 to 50% narrower than HSE06's, which may itself be too wide."], "values": {"r²SCAN_gap_without_the_coupling_eV": 1.98, "r²SCAN_gap_with_the_coupling_eV": 1.95, "valence_top_at": "Γ", "conduction_bottom_at": "near k = (0.67, 0, 0)", "valence_spin_splitting_meV": 0, "valence_spin_splitting_coefficient_α_eV_Å": 0, "conduction_spin_splitting_meV": 0, "conduction_spin_splitting_coefficient_α_eV_Å": 0}, "structure": {"origin_choice": 2, "cell": {"a": 6.37, "b": 8.932, "c": 18.749}, "sites": [["Na", "16g", 0.125, 0.125, 0.0455], ["Na", "16g", 0.125, 0.125, 0.3692], ["Pt", "16g", 0.125, 0.125, 0.5414], ["O", "16e", 0.4154, 0.125, 0.125], ["O", "32h", 0.1018, 0.355, 0.7144]], "relaxed_in": "r²SCAN", "starting_structure": "a measured one from the Crystallography Open Database"}, "ground_state": {"method": "r²SCAN", "program": "dft", "energy_above_hull_meV_per_atom": 0, "magnetic_order": "none"}, "notes_on_the_results": {"notes": ["Without the coupling, neither edge is a threefold level that lies clear of the other bands, so no split-off energy is given."]}, "run_times": {"this_property": ["r²SCAN+SOC single point with band energies (24 atoms, 48 k-points, with a search for the band edges over many further k-points): 20 s on 16 vCPUs (AMD EPYC)."]}}